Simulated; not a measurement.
{"formula": "Hf3NiGe3", "space_group": "C2/m", "property": "relaxed structure and formation energy", "method": {"name": "r²SCAN", "program": "dft", "known_error": "On alloys and other crystals with few anions or none in our tests, it missed measured formation enthalpies by 0.05 eV per atom and volumes by 1.5% on average. Its competing phases and elements may have used any of our builds. Put on one zero, their energies agreed within 0.13 meV per atom in nine of ten, but about one magnetic run in fifty ended in another state."}, "notes": ["A learned potential took the relaxation's first steps, and DFT finished it. No distortion of lower symmetry was looked for, except any that an order of spins or orbitals brings, so the crystal may be unstable against one.", "The values with spin–orbit coupling rest on a further run, with no atom moved. All the others leave it out.", "The hull is built from a list of measured and predicted phases of these elements, in the same method. Most of those were relaxed by a learned potential and then loosely by DFT, which in a few left the potential's cell as it was.", "In our tests the cohesive energies of 22 transition metals missed by 0.4 eV per atom on average, and a compound carries its elements' errors in proportion.", "The states at the Fermi level are averaged over about 0.1 eV.", "A label such as Hf1 counts that element's sites, in the structure's order.", "The formation energy is relative to hcp Hf, ferromagnetic fcc Ni and diamond Ge.", "Our list of phases has no other structure of this formula, so none was compared."], "structure": {"cell": {"a": 9.875, "b": 3.869, "c": 13.123, "beta": 109.75}, "sites": [["Hf", "4i", 0.019, 0, 0.3788], ["Hf", "4i", 0.1028, 0, 0.9195], ["Hf", "4i", 0.2429, 0, 0.2295], ["Ni", "4i", 0.2645, 0, 0.6115], ["Ge", "4i", 0.3573, 0, 0.4591], ["Ge", "4i", 0.3756, 0, 0.9247], ["Ge", "4i", 0.4777, 0, 0.7648]], "relaxed_in": "r²SCAN", "before_relaxation": {"source": "a calculated one from the Alexandria database", "space_group": "C2/m", "cell": {"a": 9.931, "b": 3.898, "c": 13.207, "beta": 109.75}, "sites": [["Hf", "4i", 0.0186, 0, 0.3787], ["Hf", "4i", 0.1023, 0, 0.9199], ["Hf", "4i", 0.2416, 0, 0.2295], ["Ni", "4i", 0.2648, 0, 0.6126], ["Ge", "4i", 0.3573, 0, 0.4591], ["Ge", "4i", 0.3749, 0, 0.9245], ["Ge", "4i", 0.4797, 0, 0.7653]]}}, "values": {"formation_energy_eV_per_atom": -0.723, "energy_above_hull_meV_per_atom": 17, "cohesive_energy_eV_per_atom": 5.78, "band_gap_eV": 0.0, "states_at_fermi_level_per_eV_per_atom": 0.42, "unenhanced_sommerfeld_coefficient_mJ_per_K2_per_mol_of_atoms": 1.0, "density_g_per_cm3": 11.43, "volume_Å3_per_atom": 16.85, "magnetic_order": "none", "formation_energy_with_spin_orbit_eV_per_atom": -0.723, "band_gap_with_spin_orbit_eV": 0.0, "states_at_fermi_level_with_spin_orbit_per_eV_per_atom": 0.43, "dimensions_of_bonding": 3, "is_polar": false, "nearest_neighbours_Å": {"Ni–Ge": 2.3, "Ge–Ge": 2.58, "Hf–Ge": 2.67}, "neighbours": {"Hf1": "7 Ge at 2.71 to 3.15 Å, 4 Ni (1 at 2.84, 2 at 2.85 and 1 at 3.19 Å) and 5 Hf at 3.33 to 3.69 Å", "Hf2": "7 Ge (1 at 2.67, 4 at 2.77 and 2 at 2.98 Å) and 7 Hf at 3.31 to 3.69 Å", "Hf3": "6 Ge at 2.73 to 2.93 Å, 2 Ni at 2.86 Å and 6 Hf at 3.31 to 3.45 Å", "Ni": "4 Ge (2 at 2.30, 1 at 2.37 and 1 at 2.47 Å) and 6 Hf at 2.84 to 3.19 Å", "Ge1": "3 Ni (2 at 2.30 and 1 at 2.47 Å), 1 Ge at 2.65 Å and 6 Hf at 2.83 to 3.15 Å", "Ge2": "2 Ge at 2.58 and 2.62 Å and 7 Hf at 2.67 to 2.98 Å", "Ge3": "1 Ni at 2.37 Å, 1 Ge at 2.62 Å and 7 Hf at 2.71 to 2.93 Å"}, "shortest_distances_of_other_pairs_Å": {"Ni–Ni": 3.44}, "lowest_mixture_of_other_formulas": [{"formula": "Hf5Ge4", "space_group": "Pnma", "share_of_atoms": 0.429, "formation_energy_eV_per_atom": -0.763, "structure_is_from": "the Materials Project"}, {"formula": "HfNiGe", "space_group": "F-43m", "share_of_atoms": 0.429, "formation_energy_eV_per_atom": -0.802, "structure_is_by_analogy": true}, {"formula": "HfGe2", "space_group": "Cmcm", "share_of_atoms": 0.143, "formation_energy_eV_per_atom": -0.479, "structure_is_from": "the Materials Project"}], "energy_above_that_mixture_meV_per_atom": 17}, "notes_on_the_results": {"notes": ["The relaxed crystal is itself among the listed phases, one from Alexandria.", "No lower state came from starting with parallel or opposed spins."]}, "run_times": {"relaxation_and_ground_state": ["The learned potential PET-OMat, first guess at the structure, which DFT may not use (14 atoms): 10 s on 4 vCPUs (AMD EPYC).", "r²SCAN single point, 14 runs: from 20 s (14 atoms, 162 k-points, light settings) to 2.8 min (14 atoms, 432 k-points) on 4 vCPUs, summing to 14 min.", "r²SCAN relaxation (14 atoms, 200 k-points, 5 steps): 69 s on 4 vCPUs (Intel Xeon 6975P-C).", "r²SCAN single point with band energies (14 atoms, 225 k-points, bands at 252 k-points): 32 s on 16 vCPUs (AMD EPYC).", "r²SCAN single point with density of states (14 atoms, 108 k-points, 864-point k-mesh for the density of states): 1.8 min on 4 vCPUs (Intel Xeon).", "r²SCAN+SOC single point with density of states (14 atoms, 108 k-points, 864-point k-mesh for the density of states): 6 s on one H100 GPU.", "Together these used 76 vCPU-minutes and 6 s of an H100."]}}